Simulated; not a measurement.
{"formula": "MgCoP2O7", "space_group": "P2_1/c", "property": "magnetic ground state among collinear orders", "method": {"name": "r²SCAN+U (U = 2.3 eV on Co)", "program": "dft", "known_error": "On oxides and halides with a U in our tests, it told rightly whether a magnet has a net moment or is an antiferromagnet in 158 of 184, missed measured ordered moments by 0.3 μB on average, and gave an order to 10 of 11 that really have none. Its competing phases and elements may have used any of our builds. Put on one zero, their energies agreed within 0.13 meV per atom in nine of ten, but about one magnetic run in fifty ended in another state."}, "notes": ["The moments are spins alone, and a site's is that within a sphere whose radius is about 0.4 of its atom's shortest bond.", "A label such as O7 counts that element's sites, in the structure's order.", "In our tests on oxides, the gap in r²SCAN with a U missed measured ones by 0.5 eV on average, and was about as often too wide as too narrow."], "caution": "Some of these results are doubtful; see the notes after them.", "structure": {"cell": {"a": 6.983, "b": 8.364, "c": 9.037, "beta": 113.47}, "sites": [["Mg", "4e", 0.194, 0.0586, 0.3186], ["Co", "4e", 0.2683, 0.0746, 0.8924], ["P", "4e", 0.0303, 0.7235, 0.9664], ["P", "4e", 0.4379, 0.7311, 0.2566], ["O", "4e", 0.0185, 0.0899, 0.6578], ["O", "4e", 0.0497, 0.6137, 0.3976], ["O", "4e", 0.123, 0.2297, 0.4515], ["O", "4e", 0.2499, 0.6678, 0.0969], ["O", "4e", 0.3795, 0.2372, 0.2959], ["O", "4e", 0.3799, 0.6113, 0.8053], ["O", "4e", 0.4728, 0.5987, 0.3813]], "relaxed_in": "r²SCAN+U (U = 2.3 eV on Co)", "starting_structure": "a calculated one from the Materials Project"}, "values": {"magnetic_order": "antiferromagnetic", "kind_of_order_is_decided_in_this_method": true, "net_moment_μB_per_formula_unit": 0.0, "site_moments_μB": {"Co": [2.64, -2.64], "O7": [0.04, -0.04]}, "list_of_orders": [{"order": "spins opposed in none of the Co–Co pairs at 3.29 Å, all at 5.02 Å and all at 5.39 Å", "energy_meV_per_magnetic_atom": -1.6}, {"order": "the ground state's order (spins opposed in none of the Co–Co pairs at 3.29 Å, none at 5.02 Å and all at 5.39 Å)", "energy_meV_per_magnetic_atom": -1.5}, {"order": "spins opposed in all of the Co–Co pairs at 3.29 Å, none at 5.02 Å and none at 5.39 Å", "energy_meV_per_magnetic_atom": -1.2}, {"order": "spins opposed in all of the Co–Co pairs at 3.29 Å, all at 5.02 Å and none at 5.39 Å", "energy_meV_per_magnetic_atom": -1.1}, {"order": "parallel spins", "energy_meV_per_magnetic_atom": 0}]}, "ground_state": {"method": "r²SCAN+U", "program": "dft", "energy_above_hull_meV_per_atom": 2}, "notes_on_the_results": {"notes": ["By their coarse meshes of k-points, the list's energies can be several meV off.", "Spins are parallel out to 5.02 Å, and opposed in all of the Co–Co pairs at 5.39 Å and in all at 5.52 Å. The spins form (001) layers 1.8 to 2.4 Å apart, two up and two down.", "This is the lowest state found from 14 collinear starts. The list's distances and energies, per Co, are from rougher runs with fewer k-points, on the structure relaxed from parallel spins. With the full k-points, and relaxed only where that promised a gain, this state lies 1.5 meV per Co below parallel spins. Relaxing this order promised next to no gain, so its structure is the one to which the parallel start relaxed. The order that is lowest in the list has no final run to set against this one, so the pattern of the opposed spins is in doubt. The list leaves out further states, from −0.8 up.", "The electrons with a U may settle in several states, and this is the lowest that a search found in this cell."]}}